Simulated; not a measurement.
{"formula": "MgCd4Se5", "space_group": "I-4", "property": "point defect", "of": {"defect": "Nd on Cd's site"}, "method": {"name": "r²SCAN+rVV10 supercell at one k-point, searched from several starting structures in PBEsol, corrected for its size, and set against HSE06's band edges, with the 4f electrons of Nd held in the core, as many as Nd³⁺ has", "program": "VASP 6.6.1, with our DFT code for the band edges and the permittivity, and pydefect 0.10.1 for the correction", "known_error": "This sort of defect wasn't checked systematically, but donors' levels deeper than 0.1 eV were 0.4 eV from measured ones on average, and anion vacancies' 0.6 eV; any level at which the 4f shell of Nd gains or loses an electron is missing, and so is any charge that needs one; formation energies were 0.5 eV off for Schottky and Frenkel pairs, nearly all in halides, and a like calculation of neutral oxygen vacancies was 0.8 eV off."}, "notes": ["Charges from +1 to −1 were calculated, in a supercell of 50 atoms whose images lie 9.6 Å apart. There, at one mean-value k-point, away from Γ, VASP relaxed eight defect structures with PBEsol, and then, with r²SCAN+rVV10, the best at each charge that the defect held. A relaxation stops, often at its first step in the second functional, once it is predicted to gain under 4 meV more in the first or 8 meV in the second, and that gain is counted. One that runs out of steps may have up to 50 meV left. The size correction (after Kumagai and Oba) uses a static permittivity of 9.0.", "Only the nearest neighbours are listed, so longer bonds may be left out.", "The remaining notes are on the crystal's structure and ground state.", "The gap in r²SCAN+rVV10 is typically 20 to 30% too narrow, by our tests."], "caution": "Some of these results are doubtful; see the notes after them.", "structure": {"cell": {"a": 9.589, "c": 6.065}, "sites": [["Mg", "2a", 0, 0, 0], ["Cd", "8g", 0.1003, 0.2984, 0.5008], ["Se", "2c", 0, 0.5, 0.25], ["Se", "8g", 0.0973, 0.8044, 0.757]], "relaxed_in": "r²SCAN+rVV10", "starting_structure": "a calculated one, made by putting other elements into a structure from the Materials Project or the Crystallography Open Database and relaxing it with the learned potential PET-OMat"}, "values": {"host_band_gap_eV": 1.94, "stable_charges": [1, 0], "transition_levels": [{"charges": "+1/0", "above_valence_band_eV": 1.92, "below_conduction_band_eV": 0.02, "kind": "shallow donor"}], "formation_energy_with_fermi_level_at_valence_band_top_eV": {"+1": -0.3, "0": 1.62}, "formation_energy_with_fermi_level_in_mid_gap_eV": 0.67, "growth_for_these_energies": {"favours_the_defect": "most", "chemical_potentials_from_elements_at_0_K_eV": {"Nd": -3.39, "Cd": 0.0}, "in_equilibrium_with": ["the phases into which the crystal would decompose, in its place", "elemental Cd", "solid CdSe from the Materials Project", "solid Nd₂Se₃ (structure by analogy)"]}}, "ground_state": {"method": "r²SCAN+rVV10", "program": "our DFT code", "energy_above_hull_meV_per_atom": 6, "magnetic_order": "none"}, "notes_on_the_results": {"notes": ["Aligned by the mean electrostatic potential, HSE06's valence-band top lies 0.28 eV below r²SCAN+rVV10's, and its conduction-band bottom 0.21 eV above r²SCAN+rVV10's, whose gap is 1.44 eV with the supercell's settings. Unless it is said below, a deep level stays put while those edges move, so its depth changes by that edge's shift.", "The level (+1/0) is shallow: no deeper state of its electron was found by a search that began in PBEsol, and a hydrogen-like model with a calculated band mass of 0.14 free-electron masses binds it by roughly 0.024 eV.", "At a charge of +1, it has 4 Se at 2.81 Å, where Cd had 4 Se at 2.64 Å.", "These energies put the crystal 6 meV per atom above its competing phases of other formulas, which is within the functional's error, so it is taken as level with them, which narrows the chemical potentials' range or fixes them.", "The 4f electrons of Nd are held in the core, so any band edge, level or trapping that they would bring is left out. At a charge of −1 the extra electrons spread widely from each of the search's usual starting structures that settled in PBEsol, whose conduction band lies too low. So two distorted starting structures were relaxed again at a k-point where that band lies 0.95 eV higher. The lowest structure that kept those electrons localised was relaxed in r²SCAN+rVV10 at the usual k-point, and kept them there too.", "With the Fermi level at the valence-band top, the formation energy is 4.98 eV at a charge of −1. By these runs that charge is never stable, and in a larger cell the defect may not keep it.", "With the Fermi level less than 0.30 eV above the valence-band top its energy is below zero, so it would form until it had pushed the Fermi level back."]}, "run_times": {"this_property": ["Our DFT code, r²SCAN single point, 2 runs (10 atoms): 7 s (32 k-points) and 14 s (160 k-points) on 4 vCPUs (AMD EPYC).", "Our DFT code, r²SCAN single point with band energies, 2 runs (10 atoms, 32 k-points): 7 s (bands at 3 k-points) and 23 s (bands at 45 k-points) on 4 vCPUs (AMD EPYC).", "Our DFT code, HSE06 single point (10 atoms, 45 k-points): 44 s on 16 vCPUs (Intel Xeon).", "Our DFT code, r²SCAN single point with band energies (10 atoms, 81 k-points, bands at 4 k-points): 11 s on 4 vCPUs (AMD EPYC).", "Our DFT code, r²SCAN DFPT Γ-point phonons, permittivity and Born charges with their ground state (10 atoms, 48 k-points, 192-point k-mesh for the density and further k-points of its own for the field's response): 6.6 min on 4 vCPUs (Intel Xeon Platinum 8488C).", "pydefect, finite-size charge corrections, 8 runs: 2 s each on 4 vCPUs, summing to 16 s.", "Its runs, timed or not, include those on the perfect crystal, and any on an element, but not those behind its hull of competing phases."]}}